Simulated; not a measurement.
{"formula": "Ag2P2O7", "space_group": "C2/c", "property": "electronic permittivity and Born charges", "method": {"name": "HSE06 perturbation theory, with the ions held, on the structure from r²SCAN, in its magnetic order", "program": "dft", "known_error": "In our tests of HSE06 on 15 magnetic insulators, beside four in which it gave no value or didn't finish, the electronic permittivity was typically 6% from the measured one, and no crystal's mean error was much over 10%, except in two compounds of Eu, whose values were 20 and 51% too high, but no tested crystal had a moment on a 4d or 5d metal."}, "notes": ["The indices and the reflectance, at normal incidence, hold well below the gap and above the vibrations, and the polarisability is by Clausius and Mossotti's relation. A single permittivity is a mean over directions, and the single index and the reflectance follow from the mean electronic permittivity. The principal indices are listed lowest first, and the birefringence is their spread.", "Tensors have x along a and y in the plane of a and b, and a Born tensor is that of the atom at its site's listed position, with a row for each direction of the field. An element's sites are numbered in the structure's order.", "The structure's stability wasn't tested in HSE06.", "The remaining notes are on the crystal's structure and ground state.", "r²SCAN can choose the wrong magnetic order, or give one to a crystal that really has none."], "caution": "Some of these results are doubtful; see the notes after them.", "structure": {"cell": {"a": 13.695, "b": 5.066, "c": 8.607, "beta": 97.22}, "sites": [["Ag", "4a", 0, 0, 0], ["Ag", "4c", 0.25, 0.25, 0], ["P", "8f", 0.1069, 0.3888, 0.2622], ["O", "4e", 0, 0.5317, 0.25], ["O", "8f", 0.1101, 0.2701, 0.0963], ["O", "8f", 0.1117, 0.1819, 0.3896], ["O", "8f", 0.1829, 0.3958, 0.7847]], "relaxed_in": "r²SCAN", "starting_structure": "a guess, made by putting other elements into another crystal's structure, and relaxing or resizing it with learned potentials"}, "values": {"electronic_permittivity": 4.04, "refractive_index": 2.01, "principal_refractive_indices": [1.925, 1.957, 2.139], "birefringence": 0.214, "reflectance_below_the_gap": 0.112, "electronic_polarisability_Å3_per_formula_unit": 17.8, "electronic_permittivity_tensor": [[4.34, 0, 0.34], [0, 3.71, 0], [0.34, 0, 4.06]], "born_charges_e": [{"site": "Ag1", "mean": 2.13, "tensor": [[2.22, 0.26, 0.04], [0.1, 2.22, 0.87], [0.06, 1.06, 1.96]]}, {"site": "Ag2", "mean": 2.47, "tensor": [[3.16, -0.46, 0.18], [-0.42, 1.74, -1.02], [0.04, -0.42, 2.51]]}, {"site": "P", "mean": 4.15, "tensor": [[3.67, 0.65, -0.78], [0.41, 4.14, 0.06], [0.8, 0.65, 4.65]]}, {"site": "O1", "mean": -1.92, "tensor": [[-3.01, 0, 0.08], [0, -1.45, 0], [-0.44, 0, -1.29]]}, {"site": "O2", "mean": -1.93, "tensor": [[-1.75, -0.31, 0.36], [-0.35, -1.46, -0.84], [0.04, -0.96, -2.59]]}, {"site": "O3", "mean": -1.7, "tensor": [[-1.26, -0.6, 0.7], [-0.35, -1.85, 0.87], [0.21, 0.82, -1.98]]}, {"site": "O4", "mean": -1.87, "tensor": [[-1.84, 1.1, -0.42], [1.04, -2.09, 0.62], [-0.88, 0.93, -1.67]]}]}, "ground_state": {"method": "r²SCAN", "program": "dft", "energy_above_hull_meV_per_atom": 0, "magnetic_order": "ferrimagnetic"}, "notes_on_the_results": {"notes": ["Where the gap without exact exchange is narrow or closed, as it is here, HSE06's electronic permittivity can be far off.", "The remaining notes are on the crystal's structure and ground state.", "Its opposed Ag moments are equal, as in an antiferromagnet, and it counts as ferrimagnetic only because no symmetry relates their sites.", "Without a U, the gap in r²SCAN of a compound with moments on an open d shell can be several times too narrow."]}, "run_times": {"this_property": ["HSE06 single point (22 atoms, 30 k-points, spin-polarised): 64 s on 16 vCPUs (Intel Xeon).", "HSE06 DFPT permittivity and Born charges with their ground state (22 atoms, 30 k-points, further k-points of its own for the field's response, spin-polarised): 17 min on 32 vCPUs (Intel Xeon).", "Together these used 9.4 vCPU-hours."]}}